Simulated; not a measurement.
{"formula": "TiFeNi2", "space_group": "P4/mmm", "property": "magnetocrystalline anisotropy and orbital moments", "method": {"name": "r²SCAN with spin–orbit coupling, in the projected form, by second variation, summed by tetrahedra", "program": "dft", "known_error": "On 20 ferromagnetic metals in our tests, given their measured structures and orders, it had the measured easy direction for 16 and the anisotropy constant within a factor of two for 10, but another order can reverse its sign. r²SCAN has no unique form for spins that can tilt. On 60 random magnets with small cells, in the DFT code but with smearing, older PAW data and coarser k-meshes, the spin–orbit part in its multicollinear form, which we trust less, differed from the projected form's by a median of 21%, and had the other sign for 6. In the projected form, second variation came within 10% of self-consistent runs for 56 of the 58 of those that had both."}, "notes": ["The anisotropy field is 2K/M, the magnetic hardness is √(K/μ₀M²), and the bound on the energy product is for a coercivity as large as that field.", "The anisotropy is for 0 K, and includes the dipolar energy. We haven't tested the orbital moments against measurements.", "The remaining notes are on the crystal's structure and ground state.", "r²SCAN puts the magnetic metals Cr, Fe and Co too low in energy beside many of their compounds, so one that has been made can seem unstable, most of all where that element is among its competing phases.", "r²SCAN can give a metal moments that are too large, or that the real one lacks, and can choose the wrong order."], "caution": "Some of these results are doubtful; see the notes after them.", "values": {"anisotropy_constant_MJ_per_m3": 0.23, "anisotropy_energy_meV_per_magnetic_atom": 0.068, "easy_axis": "c", "direction_is_clear_of_the_k_point_error": true, "anisotropy_field_T": 1.3, "magnetic_hardness_parameter": 1.18, "bound_on_the_energy_product_kJ_per_m3": 42, "spin_magnetisation_T": 0.46, "orbital_moments_μB": {"spins along c": {"Ti": -0.012, "Fe": 0.049, "Ni": 0.019}, "spins along a": {"Ti": -0.009, "Fe": 0.044, "Ni": 0.018}}}, "structure": {"cell": {"a": 3.587, "c": 3.657}, "sites": [["Ti", "1a", 0, 0, 0], ["Fe", "1c", 0.5, 0.5, 0], ["Ni", "2e", 0, 0.5, 0.5]], "relaxed_in": "r²SCAN", "starting_structure": "a calculated one from the Alexandria database"}, "ground_state": {"method": "r²SCAN", "program": "dft", "energy_above_hull_meV_per_atom": 68, "magnetic_order": "ferrimagnetic"}, "notes_on_the_results": {"notes": ["Spin–orbit coupling is added to the collinear state by second variation. In r²SCAN the spin moments within atomic spheres are Ti −0.63, Fe 2.37, Ni 0.27 μB. The magnetic atoms are taken to be those of Fe.", "The easy axis is c. Spins at right angles to it, along a, cost 0.068 meV per magnetic atom more, so K = 0.232 MJ/m³, to within about 0.007 from the k-points and how they are summed.", "In meV per magnetic atom, the energy along a less that along c is made of +0.0297 from spin–orbit coupling in second variation with smearing, +0.0042 from removing the smearing and +0.0344 from the dipolar fields between the atoms (without a sample's shape). Half the change in each element's spin–orbit energy is Ti +0.0027, Fe +0.1297, Ni −0.1022. That splits what two elements cause together equally between them, and would add up to the first part if second order were exact.", "Orbital moments are means over a site's atoms, projected on orthogonalised (Löwdin) atomic orbitals, in second variation, and positive where parallel to the atom's spin.", "The elements' parts nearly cancel, so second variation may be far off a self-consistent result.", "The dipolar part is summed over the spin density of the run without spin–orbit coupling. It leaves out each atom's field on itself, taking an atom to be all the points that lie nearest to it. With touching spheres as the atoms, it would be +0.0358 meV per magnetic atom, in place of +0.0344.", "In its projected form, r²SCAN sees the spin density only along the direction that is being tested, so a tilt of the spins away from that direction has no exchange field.", "The finest k-mesh has 6,912 points. The directions' energies are summed on it by tetrahedra, which have no smearing but converge more slowly with the k-mesh. The density, the spin and orbital moments and the elements' shares have a Gaussian smearing of 0.1 eV. The PAW data and the cutoff, of 561 eV, are the defaults of the DFT code."]}, "run_times": {"this_property": ["r²SCAN single point (4 atoms, 864 k-points, spin-polarised): 16 s on 4 vCPUs (Intel Xeon).", "NumPy and SciPy, dipolar sum over the spin density: 2 s on 4 vCPUs (Intel Xeon).", "r²SCAN single point with force-theorem magnetic anisotropy, continued from the converged state (4 atoms, 864 k-points, 6,912-point k-mesh for the non-self-consistent bands, spin-polarised): 1.8 min on 4 vCPUs (Intel Xeon).", "Together these used 8.5 vCPU-minutes."]}}